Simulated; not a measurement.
{"material": "Al₀.₁₈₇₅Ga₀.₈₁₂₅N/In₀.₂₅Al₀.₇₅N on GaN(0001)", "family": "junctions of wurtzite nitrides and oxides", "design": {"substrate": "GaN", "face": "0001", "first": "Al0.1875Ga0.8125N", "second": "In0.25Al0.75N"}, "junction": "Al₀.₁₈₇₅Ga₀.₈₁₂₅N/In₀.₂₅Al₀.₇₅N on GaN(0001)", "substrate": "GaN", "face": "0001", "method": "VASP 6.6.1, with our DFT code for larger cells. Each layer is strained to the substrate's lattice and relaxed in r²SCAN+rVV10. Its band edges are HSE06's, plus the shift that spin–orbit coupling gives the valence edge in r²SCAN. A superlattice of the two, relaxed in r²SCAN, lines them up. An alloy's conduction edge is the centre of its lowest unfolded valley. For the second layer, our DFT code then relaxed the small cell and several random ones of 256 atoms in r²SCAN+rVV10, under the same strain, and calculated their levels in HSE06. The random cells' mean edges take the place of the small cell's. They are lined up with that cell by the mean potential at their atoms. The two programs' energies are matched at the small cell's highest filled and lowest empty levels, and our DFT code's unfolded weights are scaled to match VASP's in the small cell. The superlattice, the spin–orbit shift and the structures that are shown are the small cell's.", "check_against_measurements": {"summary": "Against ten measured wurtzite junctions, all with GaN or ZnO as one side, changes in the barrier for holes were worse than predicting none. That comes from ScAlN on GaN, which missed a second-hand value (Jin et al., 2020, as quoted by Lonergan et al., 2026) by 0.79 eV. Our DFT code gives the same barrier within 0.01, and the cause is unchecked. Scandium was left out of these rules after that was seen. The other nine missed by 0.07 on average, where their measured barriers average only 0.11 and none is over 0.25, so they miss the bar too. Of four barriers for electrons, two came out at about half the measured value, and one at over twice it. Larger barriers are unchecked, and the gaps weren't scored.", "properties": {"barrier for electrons": {"bar": "missed, with only four measured junctions against the six needed, which were 0.18 eV off on barriers that average 0.33", "least_change_taken_as_resolved": "0.35 eV"}, "barrier for holes": {"bar": "missed, with an error in a change of 0.25 eV, or 0.09 without one junction with scandium, where predicting no change has 0.17 and the bar is half of that", "least_change_taken_as_resolved": "0.35 eV"}}, "failed": {"barrier for holes, counting one junction with scandium, which was then left out of the family": "an error in a change of 0.25 eV, against a bar of 0.09 and 0.17 for predicting no change"}}, "limits": "The atoms are at rest and the interfaces abrupt. Each layer is taken as coherent and uniform, whether or not it could be grown so. This method's gaps are mostly too small, by up to about 0.3 eV in cubic III–V compounds, 0.5 in cubic II–VI ones and 0.9 in ZnO, so it can close a narrow gap that is really open. On this polar face the layers' polarisation gives them fields. The barriers are the steps at the interfaces, without those. In the second layer, the small cell lines indium up in a chain, which tends to lift and split its top valence levels. That is why the edges are from larger cells. The splitting and the structures that are shown, the superlattice's too, have the chain, and aren't the random alloy's. The random cells' standard errors are only from the scatter between them, and their edges aren't known to have converged with their size. In the second layer, the highest level of some random cells is a tail state with little of Γ's weight, and their band itself lies lower. The alloy of the first layer has only its small cell. An alloy's small cell can split its top valence bands without any strain, which lifts its valence edge. The small cell also mixes the valleys, so the conduction edge can lie 0.3 eV or more above the cell's lowest level, and is then uncertain by about 0.1. The line-up is the mean over two cuts of the alloy's cell, of which the first is shown. The check against measurements was made without the larger cells, so it doesn't test that step.", "definition": "A barrier is the step in energy that a carrier meets in passing from the first layer into the second, as the mean of the superlattice's two interfaces. For electrons it is the second layer's conduction edge less the first's, and for holes the first layer's valence edge less the second's.", "barriers_eV": {"HSE06": {"electrons": -0.177, "holes": 0.159}, "HSE06 with spin–orbit coupling": {"electrons": -0.177, "holes": 0.165}}, "alignment_as_calculated": "of type II, with electrons in the second layer and holes in the first, whose edges lie 3.40 eV apart, though its smaller barrier is near enough to zero for the method's error to change the type", "fields_along_0001_in_the_superlattices_layers_MV_per_cm": [0.2, 0.1], "first_layer": {"material": "Al0.1875Ga0.8125N", "cell": "one special quasirandom structure of 32 atoms", "unstrained_a_by_Vegards_law_A": 3.167, "mean_strain_in_plane_percent": 0.47, "strain_along_growth_axis_percent": -0.15, "mean_tensile_stress_in_plane_GPa": 2.3, "mean_bond_lengths_A": {"Al–N": 1.901, "Ga–N": 1.951}, "band_gap_eV": {"HSE06": 3.575, "HSE06 with spin–orbit coupling": 3.572}, "HSE06_valleys_above_conduction_edge_eV": {"Γ": [0.0], "U": [1.95, 1.97, 1.95], "K": [2.77], "M": [2.78, 2.81, 2.78]}, "r2SCAN_splitting_of_top_two_valence_bands_by_strain_and_the_cells_low_symmetry_eV": 0.005, "structure_before_relaxing": {"cell_A": [[6.364, 0.0, 0.0], [-3.182, 5.511, 0.0], [0.0, 0.0, 10.255]], "symbols": ["Al", "N", "Ga", "N", "Ga", "N", "Ga", "N", "Ga", "N", "Ga", "N", "Ga", "N", "Ga", "N", "Al", "N", "Ga", "N", "Ga", "N", "Ga", "N", "Ga", "N", "Al", "N", "Ga", "N", "Ga", "N"], "positions_A": [[0.0, 1.837, 1.282], [0.0, 1.837, 3.205], [1.591, 0.919, 3.846], [1.591, 0.919, 0.641], [0.0, 1.837, 6.409], [0.0, 1.837, 8.332], [1.591, 0.919, 8.973], [1.591, 0.919, 5.768], [-1.591, 4.593, 1.282], [-1.591, 4.593, 3.205], [0.0, 3.674, 3.846], [0.0, 3.674, 0.641], [-1.591, 4.593, 6.409], [-1.591, 4.593, 8.332], [0.0, 3.674, 8.973], [0.0, 3.674, 5.768], [3.182, 1.837, 1.282], [3.182, 1.837, 3.205], [4.773, 0.919, 3.846], [4.773, 0.919, 0.641], [3.182, 1.837, 6.409], [3.182, 1.837, 8.332], [4.773, 0.919, 8.973], [4.773, 0.919, 5.768], [1.591, 4.593, 1.282], [1.591, 4.593, 3.205], [3.182, 3.674, 3.846], [3.182, 3.674, 0.641], [1.591, 4.593, 6.409], [1.591, 4.593, 8.332], [3.182, 3.674, 8.973], [3.182, 3.674, 5.768]]}, "structure_after_relaxing": {"cell_A": [[6.364, 0.0, 0.0], [-3.182, 5.511, 0.0], [0.0, 0.0, 10.269]], "symbols": ["Al", "N", "Ga", "N", "Ga", "N", "Ga", "N", "Ga", "N", "Ga", "N", "Ga", "N", "Ga", "N", "Al", "N", "Ga", "N", "Ga", "N", "Ga", "N", "Ga", "N", "Al", "N", "Ga", "N", "Ga", "N"], "positions_A": [[-0.0, 1.835, 1.272], [-0.0, 1.837, 3.161], [1.592, 0.925, 3.822], [1.594, 0.958, 0.695], [0.0, 1.835, 6.41], [-0.0, 1.834, 8.36], [1.593, 0.921, 8.998], [1.591, 0.921, 5.773], [-1.593, 4.591, 1.283], [-1.626, 4.573, 3.236], [-0.0, 3.668, 3.833], [0.0, 3.636, 0.672], [-1.598, 4.591, 6.399], [-1.593, 4.596, 8.357], [-0.0, 3.674, 8.986], [0.0, 3.672, 5.783], [3.182, 1.838, 1.283], [3.182, 1.879, 3.182], [4.772, 0.925, 3.822], [4.77, 0.958, 0.695], [3.182, 1.842, 6.401], [3.182, 1.837, 8.351], [4.771, 0.921, 8.998], [4.773, 0.921, 5.773], [1.593, 4.591, 1.283], [1.626, 4.573, 3.236], [3.182, 3.668, 3.828], [3.182, 3.633, 0.667], [1.598, 4.591, 6.399], [1.593, 4.596, 8.357], [3.182, 3.672, 8.988], [3.182, 3.671, 5.726]]}}, "second_layer": {"material": "In0.25Al0.75N", "cell": "one special quasirandom structure of 32 atoms, and 12 random cells of 256 for its edges", "unstrained_a_by_Vegards_law_A": 3.212, "mean_strain_in_plane_percent": -0.93, "strain_along_growth_axis_percent": 0.93, "mean_tensile_stress_in_plane_GPa": -3.3, "mean_bond_lengths_A": {"Al–N": 1.905, "In–N": 2.1}, "band_gap_eV": {"HSE06": 3.557, "HSE06 with spin–orbit coupling": 3.56}, "standard_errors_of_the_random_cells_mean_eV": {"valence_edge": 0.025, "conduction_edge": 0.009, "gap": 0.03}, "small_cells_HSE06_valleys_above_its_own_conduction_edge_eV": {"Γ": [0.0], "U": [1.8, 1.79, 1.79], "K": [2.21], "M": [2.65, 2.62, 2.6]}, "small_cells_r2SCAN_splitting_of_top_two_valence_bands_by_strain_and_its_low_symmetry_eV": 0.212, "small_cells_own_highest_level_above_the_valence_edge_eV": 0.071, "structure_before_relaxing": {"cell_A": [[6.364, 0.0, 0.0], [-3.182, 5.511, 0.0], [0.0, 0.0, 10.37]], "symbols": ["In", "N", "Al", "N", "Al", "N", "Al", "N", "Al", "N", "In", "N", "Al", "N", "Al", "N", "Al", "N", "Al", "N", "In", "N", "Al", "N", "Al", "N", "Al", "N", "In", "N", "Al", "N"], "positions_A": [[0.0, 1.837, 1.296], [0.0, 1.837, 3.241], [1.591, 0.919, 3.889], [1.591, 0.919, 0.648], [0.0, 1.837, 6.481], [0.0, 1.837, 8.426], [1.591, 0.919, 9.074], [1.591, 0.919, 5.833], [-1.591, 4.593, 1.296], [-1.591, 4.593, 3.241], [0.0, 3.674, 3.889], [0.0, 3.674, 0.648], [-1.591, 4.593, 6.481], [-1.591, 4.593, 8.426], [0.0, 3.674, 9.074], [0.0, 3.674, 5.833], [3.182, 1.837, 1.296], [3.182, 1.837, 3.241], [4.773, 0.919, 3.889], [4.773, 0.919, 0.648], [3.182, 1.837, 6.481], [3.182, 1.837, 8.426], [4.773, 0.919, 9.074], [4.773, 0.919, 5.833], [1.591, 4.593, 1.296], [1.591, 4.593, 3.241], [3.182, 3.674, 3.889], [3.182, 3.674, 0.648], [1.591, 4.593, 6.481], [1.591, 4.593, 8.426], [3.182, 3.674, 9.074], [3.182, 3.674, 5.833]]}, "structure_after_relaxing": {"cell_A": [[6.364, 0.0, 0.0], [-3.182, 5.511, 0.0], [0.0, 0.0, 10.408]], "symbols": ["In", "N", "Al", "N", "Al", "N", "Al", "N", "Al", "N", "In", "N", "Al", "N", "Al", "N", "Al", "N", "Al", "N", "In", "N", "Al", "N", "Al", "N", "Al", "N", "In", "N", "Al", "N"], "positions_A": [[0.014, 1.835, 1.274], [0.015, 1.711, 3.361], [1.579, 0.891, 3.894], [1.717, 0.845, 0.571], [-0.004, 1.798, 6.531], [-0.014, 1.81, 8.501], [1.592, 0.897, 9.108], [1.482, 0.834, 5.826], [-1.594, 4.614, 1.245], [-1.696, 4.683, 3.125], [-0.018, 3.708, 3.943], [-0.018, 3.819, 0.591], [-1.616, 4.593, 6.532], [-1.632, 4.587, 8.469], [-0.03, 3.68, 9.098], [-0.114, 3.601, 6.071], [3.171, 1.817, 1.283], [3.17, 1.826, 3.239], [4.784, 0.911, 3.844], [4.645, 0.863, 0.628], [3.193, 1.857, 6.5], [3.18, 1.849, 8.637], [4.755, 0.915, 9.172], [4.905, 0.982, 5.718], [1.582, 4.607, 1.238], [1.694, 4.664, 3.147], [3.198, 3.702, 3.767], [3.186, 3.665, 0.696], [1.656, 4.598, 6.568], [1.603, 4.586, 8.69], [3.189, 3.671, 9.203], [3.339, 3.761, 5.649]]}}, "superlattice_before_relaxing": {"cell_A": [[6.364, 0.0, 0.0], [-3.182, 5.511, 0.0], [0.0, 0.0, 31.015]], "symbols": ["Al", "N", "Ga", "N", "Ga", "N", "Ga", "N", "Ga", "N", "Ga", "N", "Ga", "N", "Ga", "N", "Al", "N", "Ga", "N", "Ga", "N", "Ga", "N", "Ga", "N", "Al", "N", "Ga", "N", "Ga", "N", "Al", "N", "Ga", "N", "Ga", "N", "Ga", "N", "Al", "N", "Ga", "N", "Ga", "N", "Al", "N", "In", "N", "Al", "N", "Al", "N", "Al", "N", "Al", "N", "In", "N", "Al", "N", "Al", "N", "Al", "N", "Al", "N", "In", "N", "Al", "N", "Al", "N", "Al", "N", "In", "N", "Al", "N", "In", "N", "Al", "N", "Al", "N", "In", "N", "Al", "N", "Al", "N", "Al", "N", "Al", "N"], "positions_A": [[-0.0, 1.835, 1.272], [-0.0, 1.837, 3.161], [1.592, 0.925, 3.822], [1.594, 0.958, 0.695], [0.0, 1.835, 6.41], [-0.0, 1.834, 8.36], [1.593, 0.921, 8.998], [1.591, 0.921, 5.773], [-1.593, 4.591, 1.283], [-1.626, 4.573, 3.236], [-0.0, 3.668, 3.833], [0.0, 3.636, 0.672], [-1.598, 4.591, 6.399], [-1.593, 4.596, 8.357], [-0.0, 3.674, 8.986], [-0.0, 3.672, 5.783], [3.182, 1.838, 1.283], [3.182, 1.879, 3.182], [4.772, 0.925, 3.822], [4.77, 0.958, 0.695], [3.182, 1.842, 6.401], [3.182, 1.837, 8.351], [4.771, 0.921, 8.998], [4.773, 0.921, 5.773], [1.593, 4.591, 1.283], [1.626, 4.573, 3.236], [3.182, 3.668, 3.828], [3.182, 3.633, 0.667], [1.598, 4.591, 6.399], [1.593, 4.596, 8.357], [3.182, 3.672, 8.988], [3.182, 3.671, 5.726], [-0.0, 1.835, 11.54], [-0.0, 1.837, 13.43], [1.592, 0.925, 14.09], [1.594, 0.958, 10.963], [-1.593, 4.591, 11.552], [-1.626, 4.573, 13.505], [-0.0, 3.668, 14.102], [0.0, 3.636, 10.941], [3.182, 1.838, 11.552], [3.182, 1.879, 13.45], [4.772, 0.925, 14.09], [4.77, 0.958, 10.963], [1.593, 4.591, 11.552], [1.626, 4.573, 13.505], [3.182, 3.668, 14.097], [3.182, 3.633, 10.936], [0.014, 1.835, 16.677], [0.015, 1.711, 18.764], [1.579, 0.891, 19.297], [1.717, 0.845, 15.974], [-0.004, 1.798, 21.934], [-0.014, 1.81, 23.904], [1.592, 0.897, 24.511], [1.482, 0.834, 21.229], [-1.594, 4.614, 16.648], [-1.696, 4.683, 18.528], [-0.018, 3.708, 19.346], [-0.018, 3.819, 15.994], [-1.616, 4.593, 21.935], [-1.632, 4.587, 23.872], [-0.03, 3.68, 24.501], [-0.114, 3.601, 21.474], [3.171, 1.817, 16.686], [3.17, 1.826, 18.642], [4.784, 0.911, 19.247], [4.645, 0.863, 16.031], [3.193, 1.857, 21.903], [3.18, 1.849, 24.04], [4.755, 0.915, 24.576], [4.905, 0.982, 21.121], [1.582, 4.607, 16.641], [1.694, 4.664, 18.55], [3.198, 3.702, 19.17], [3.186, 3.665, 16.099], [1.656, 4.598, 21.971], [1.603, 4.586, 24.093], [3.189, 3.671, 24.606], [3.339, 3.761, 21.052], [0.014, 1.835, 27.085], [0.015, 1.711, 29.172], [1.579, 0.891, 29.705], [1.717, 0.845, 26.383], [-1.594, 4.614, 27.056], [-1.696, 4.683, 28.936], [-0.018, 3.708, 29.754], [-0.018, 3.819, 26.402], [3.171, 1.817, 27.094], [3.17, 1.826, 29.05], [4.784, 0.911, 29.655], [4.645, 0.863, 26.439], [1.582, 4.607, 27.049], [1.694, 4.664, 28.958], [3.198, 3.702, 29.578], [3.186, 3.665, 26.507]]}, "superlattice_after_relaxing": {"cell_A": [[6.364, 0.0, 0.0], [-3.182, 5.511, 0.0], [0.0, 0.0, 31.015]], "symbols": ["Al", "N", "Ga", "N", "Ga", "N", "Ga", "N", "Ga", "N", "Ga", "N", "Ga", "N", "Ga", "N", "Al", "N", "Ga", "N", "Ga", "N", "Ga", "N", "Ga", "N", "Al", "N", "Ga", "N", "Ga", "N", "Al", "N", "Ga", "N", "Ga", "N", "Ga", "N", "Al", "N", "Ga", "N", "Ga", "N", "Al", "N", "In", "N", "Al", "N", "Al", "N", "Al", "N", "Al", "N", "In", "N", "Al", "N", "Al", "N", "Al", "N", "Al", "N", "In", "N", "Al", "N", "Al", "N", "Al", "N", "In", "N", "Al", "N", "In", "N", "Al", "N", "Al", "N", "In", "N", "Al", "N", "Al", "N", "Al", "N", "Al", "N"], "positions_A": [[-0.01, 1.794, 1.238], [-0.007, 1.802, 3.135], [1.589, 0.914, 3.803], [1.597, 0.933, 0.614], [-0.003, 1.828, 6.393], [0.0, 1.832, 8.348], [1.591, 0.918, 8.992], [1.59, 0.913, 5.758], [-1.628, 4.584, 1.279], [-1.646, 4.562, 3.227], [-0.005, 3.647, 3.786], [-0.009, 3.628, 0.816], [-1.597, 4.581, 6.381], [-1.59, 4.592, 8.345], [0.001, 3.669, 8.983], [-0.004, 3.661, 5.751], [3.174, 1.83, 1.219], [3.176, 1.872, 3.135], [4.763, 0.914, 3.804], [4.749, 0.932, 0.608], [3.178, 1.83, 6.395], [3.182, 1.831, 8.347], [4.775, 0.918, 8.991], [4.767, 0.913, 5.758], [1.611, 4.584, 1.278], [1.634, 4.562, 3.227], [3.176, 3.651, 3.824], [3.173, 3.623, 0.537], [1.59, 4.581, 6.381], [1.591, 4.592, 8.345], [3.183, 3.671, 8.974], [3.178, 3.657, 5.72], [0.003, 1.84, 11.555], [0.005, 1.85, 13.463], [1.624, 0.929, 14.076], [1.594, 0.961, 10.964], [-1.594, 4.591, 11.549], [-1.628, 4.577, 13.501], [0.009, 3.704, 14.105], [0.004, 3.637, 10.944], [3.187, 1.847, 11.536], [3.191, 1.901, 13.428], [4.753, 0.928, 14.087], [4.778, 0.961, 10.962], [1.603, 4.592, 11.549], [1.643, 4.578, 13.501], [3.189, 3.672, 14.121], [3.186, 3.637, 10.921], [0.017, 1.839, 16.672], [0.024, 1.723, 18.769], [1.588, 0.902, 19.297], [1.741, 0.869, 16.009], [0.002, 1.806, 21.94], [-0.015, 1.814, 23.917], [1.587, 0.899, 24.53], [1.487, 0.84, 21.235], [-1.588, 4.626, 16.639], [-1.693, 4.693, 18.527], [-0.008, 3.722, 19.34], [0.013, 3.839, 16.056], [-1.61, 4.599, 21.946], [-1.632, 4.589, 23.888], [-0.033, 3.68, 24.523], [-0.11, 3.608, 21.475], [3.188, 1.841, 16.691], [3.185, 1.843, 18.65], [4.797, 0.926, 19.259], [4.647, 0.868, 16.029], [3.196, 1.861, 21.917], [3.176, 1.85, 24.057], [4.754, 0.918, 24.585], [4.909, 0.989, 21.135], [1.61, 4.621, 16.657], [1.715, 4.68, 18.563], [3.211, 3.714, 19.188], [3.191, 3.675, 16.051], [1.656, 4.604, 21.983], [1.598, 4.587, 24.109], [3.187, 3.673, 24.618], [3.343, 3.767, 21.071], [-0.001, 1.824, 27.122], [-0.011, 1.695, 29.224], [1.59, 0.904, 29.715], [1.705, 0.843, 26.408], [-1.61, 4.611, 27.086], [-1.726, 4.678, 28.98], [-0.011, 3.719, 29.725], [-0.028, 3.813, 26.434], [3.167, 1.818, 27.099], [3.166, 1.827, 29.048], [4.749, 0.901, 29.703], [4.638, 0.862, 26.447], [1.581, 4.609, 27.059], [1.7, 4.673, 28.965], [3.168, 3.683, 29.624], [3.181, 3.665, 26.517]]}, "run_times": ["r²SCAN+rVV10 relaxation of the 32-atom cell in our DFT code (32 atoms): 13 s on 16 vCPUs (AMD EPYC).", "HSE06 levels of the 32-atom cell in our DFT code (32 atoms): 23 s on 16 vCPUs (AMD EPYC).", "r²SCAN+rVV10 relaxation of a random cell of 256 atoms in our DFT code, 12 runs (256 atoms): 140 to 280 s each on 32 vCPUs (AMD EPYC, Intel Xeon).", "HSE06 levels of a random cell of 256 atoms in our DFT code, 12 runs (256 atoms): 11 to 18 s each on one H200."]}